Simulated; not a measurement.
{"material": "monolayer MoSi₂N₄ on ZrN(100)", "family": "contacts to monolayer semiconductors", "design": {"channel": "MoSi2N4", "contact": "ZrN", "face": null}, "system": "monolayer MoSi₂N₄ on ZrN(100)", "channel": "MoSi₂N₄", "contact": "ZrN", "contact_structure": "rock salt", "contact_face": "(100)", "method": "One unstrained sheet on a slab of the contact, relaxed in r²SCAN+rVV10 by our DFT code, with 0.1 eV of Gaussian smearing, from a structure that the learned potential PET-MAD had chosen and relaxed. The free sheet's HSE06 band edges, with spin–orbit shifts from r²SCAN in VASP, are placed by the electrostatic potential at the sheet's innermost atoms. The values are the cells' weighted mean.", "check_against_measurements": {"summary": "Against published spectra of 18 monolayers on clean conductors (such as those of Bruix et al.), hole barriers were 0.20 eV off (root mean square, and 0.64 at worst), and the change from one channel to another 0.13 eV off, while three monolayer transistors' electron barriers (Xing et al. and Liu et al.) were 0.16 to 0.63 eV under the calculated ones. The change from one contact to another is much less sure: in those spectra it was 0.23 eV off, no better than predicting no change (0.20), and in devices, mostly of thicker flakes that were calculated as one sheet, it was 0.34 eV off against 0.42, a gain that rests on one laboratory's series, with only 5 of 14 large calculated changes measured at half their size or more. One more measured contact gave no result, as its relaxation didn't settle. A later comparison, with one spectrum each of MoSSe, WSSe, PtTe₂, phosphorene, arsenene and PbI₂ (such as that of Sakano et al.), was worse: their hole barriers were 0.38 eV off (0.73 for phosphorene), and a change of channel 0.41 eV, against 0.73 for predicting none. Beyond those, only the dichalcogenides of Mo and W, PtSe₂, InSe and GaSe were compared. The other properties, the metallic compounds and most of the other contacts weren't.", "properties": {"electron barrier": {"bar": "missed, with an error of 0.23 eV in a change of contact in spectra, against 0.20 for predicting no change, though it met the bar in devices and, over all the spectra, for a change of channel", "least_change_taken_as_resolved": "0.45 eV"}, "hole barrier": {"bar": "missed, with an error of 0.23 eV in a change of contact in spectra, against 0.20 for predicting no change, though it met the bar in devices and, over all the spectra, for a change of channel", "least_change_taken_as_resolved": "0.45 eV"}}, "failed": {"a barrier's change between two contacts, against spectra": "an error in a change of 0.23 eV, against a bar of 0.40 and 0.20 for predicting no change, though it beat that against devices"}}, "limits": "This is an ideal, clean and static contact to an undoped sheet, unlike a metal that is evaporated straight onto one. The free sheet's edges are moved rigidly, which leaves out the contact's screening of the gap and the mixing of their states. Barriers read from transistors can be far lower. Only pure Fe, Co and Ni have spin, and no charge density wave is looked for, though a contact's free top layer can relax into one. The sheet can shift one thin slab's work function by up to about 0.3 eV.", "definitions": "The electron barrier is the sheet's conduction edge less the Fermi level, and the hole barrier the Fermi level less its valence edge. The spacing is between the two facing planes of atoms. The work of separation parts the two without letting either relax.", "free_sheet": {"structure": "MoSi₂N₄ type (α₁)", "lattice_A": [2.889, 2.889], "ionisation_energy_eV": 5.873, "electron_affinity_eV": 3.496}, "values": {"electron_barrier_eV": -0.101, "hole_barrier_eV": 2.478, "work_function_of_slab_underside_eV": 2.222, "vacuum_level_change_on_adding_sheet_eV": 1.119, "rigid_work_of_separation_J_per_m2": 0.687, "spacing_between_outer_planes_A": 2.972}, "cells": [{"contact_thickness": "4 planes", "contact_strains": [0.0373, -0.0019], "area_A2": 108.44, "weight": 0.5, "values": {"electron_barrier_eV": -0.107, "hole_barrier_eV": 2.484, "work_function_of_slab_underside_eV": 2.164, "vacuum_level_change_on_adding_sheet_eV": 1.169, "rigid_work_of_separation_J_per_m2": 0.701, "spacing_between_outer_planes_A": 2.97}, "largest_force_eV_per_A": 0.034, "structure_from_learned_potential": {"cell_A": [[-2.889, 10.009, 0.0], [-10.113, -2.502, 0.0], [0.0, 0.0, 30.72]], "symbols": ["Mo", "N", "Si", "N", "N", "Si", "N", "Mo", "N", "Si", "N", "N", "Si", "N", "Mo", "N", "Si", "N", "N", "Si", "N", "Mo", "N", "Si", "N", "N", "Si", "N", "Mo", "N", "Si", "N", "N", "Si", "N", "Mo", "N", "Si", "N", "N", "Si", "N", "Mo", "N", "Si", "N", "N", "Si", "N", "Mo", "N", "Si", "N", "N", "Si", "N", "Mo", "N", "Si", "N", "N", "Si", "N", "Mo", "N", "Si", "N", "N", "Si", "N", "Mo", "N", "Si", "N", "N", "Si", "N", "Mo", "N", "Si", "N", "N", "Si", "N", "Mo", "N", "Si", "N", "N", "Si", "N", "Mo", "N", "Si", "N", "N", "Si", "N", "Mo", "N", "Si", "N", "N", "Si", "N", "Zr", "Zr", "Zr", "Zr", "Zr", "Zr", "Zr", "Zr", "Zr", "Zr", "N", "N", "N", "N", "N", "N", "N", "N", "N", "N", "Zr", "Zr", "Zr", "Zr", "Zr", "Zr", "Zr", "Zr", "Zr", "Zr", "N", "N", "N", "N", "N", "N", "N", "N", "N", "N", "Zr", "Zr", "Zr", "Zr", "Zr", "Zr", "Zr", "Zr", "Zr", "Zr", "N", "N", "N", "N", "N", "N", "N", "N", "N", "N", "Zr", "Zr", "Zr", "Zr", "Zr", "Zr", "Zr", "Zr", "Zr", "Zr", "N", "N", "N", "N", "N", "N", "N", "N", "N", "N"], "positions_A": [[-9.068, 0.301, 20.245], [-9.062, 1.976, 21.488], [-9.067, 1.976, 23.221], [-7.619, 1.142, 23.715], [-9.08, 1.96, 18.995], [-9.072, 1.96, 17.314], [-7.658, 1.118, 16.739], [-10.516, 2.804, 20.242], [-10.511, 4.478, 21.489], [-10.513, 4.478, 23.221], [-9.065, 3.646, 23.718], [-10.518, 4.466, 18.991], [-10.506, 4.461, 17.307], [-9.087, 3.605, 16.76], [-11.961, 5.309, 20.232], [-11.961, 6.979, 21.487], [-11.96, 6.98, 23.22], [-10.511, 6.149, 23.72], [-11.95, 6.978, 18.976], [-11.944, 6.972, 17.285], [-10.517, 6.108, 16.746], [-6.17, 0.308, 20.19], [-6.174, 1.974, 21.451], [-6.179, 1.971, 23.192], [-4.736, 1.135, 23.691], [-6.163, 1.984, 18.885], [-6.189, 1.966, 17.176], [-4.723, 1.136, 16.559], [-7.614, 2.81, 20.202], [-7.615, 4.478, 21.459], [-7.623, 4.474, 23.198], [-6.178, 3.638, 23.694], [-7.613, 4.486, 18.91], [-7.643, 4.477, 17.207], [-6.198, 3.651, 16.57], [-9.061, 5.309, 20.216], [-9.057, 6.98, 21.47], [-9.066, 6.978, 23.206], [-7.62, 6.142, 23.699], [-9.07, 6.979, 18.945], [-9.089, 6.978, 17.253], [-7.663, 6.157, 16.615], [-10.509, 7.809, 20.234], [-10.503, 9.482, 21.482], [-10.511, 9.481, 23.216], [-9.064, 8.646, 23.708], [-10.525, 9.472, 18.979], [-10.528, 9.475, 17.296], [-9.113, 8.647, 16.687], [-3.297, 0.304, 20.19], [-3.3, 1.972, 21.452], [-3.294, 1.971, 23.19], [-1.852, 1.138, 23.704], [-3.311, 1.971, 18.918], [-3.282, 1.983, 17.223], [-1.823, 1.172, 16.715], [-4.74, 2.807, 20.188], [-4.741, 4.475, 21.446], [-4.738, 4.473, 23.185], [-3.296, 3.639, 23.698], [-4.75, 4.468, 18.9], [-4.725, 4.47, 17.202], [-3.256, 3.653, 16.685], [-6.18, 5.311, 20.183], [-6.181, 6.977, 21.442], [-6.181, 6.975, 23.183], [-4.74, 6.14, 23.693], [-6.181, 6.975, 18.88], [-6.17, 6.963, 17.173], [-4.691, 6.135, 16.64], [-7.618, 7.814, 20.183], [-7.622, 9.48, 21.445], [-7.625, 9.477, 23.186], [-6.183, 8.642, 23.69], [-7.611, 9.484, 18.874], [-7.622, 9.466, 17.164], [-6.144, 8.633, 16.584], [-0.404, 0.306, 20.22], [-0.41, 1.973, 21.482], [-0.405, 1.975, 23.216], [1.043, 1.144, 23.72], [-0.385, 1.982, 18.96], [-0.384, 1.98, 17.262], [1.051, 1.121, 16.72], [-1.849, 2.81, 20.207], [-1.857, 4.476, 21.474], [-1.85, 4.476, 23.209], [-0.404, 3.645, 23.718], [-1.834, 4.49, 18.943], [-1.83, 4.495, 17.242], [-0.388, 3.648, 16.707], [-3.294, 5.312, 20.197], [-3.302, 6.978, 21.465], [-3.295, 6.978, 23.201], [-1.85, 6.146, 23.713], [-3.288, 6.99, 18.934], [-3.277, 7.004, 17.235], [-1.83, 6.175, 16.702], [-4.741, 7.812, 20.191], [-4.746, 9.479, 21.458], [-4.739, 9.479, 23.195], [-3.296, 8.646, 23.709], [-4.748, 9.483, 18.928], [-4.726, 9.501, 17.232], [-3.274, 8.687, 16.71], [-5.688, 8.306, 13.861], [-3.8, 5.531, 13.848], [-1.889, 2.747, 13.843], [0.001, -0.011, 13.839], [-8.302, 6.456, 13.857], [-6.457, 3.728, 13.865], [-4.636, 1.022, 13.865], [-11.139, 4.759, 13.838], [-9.245, 2.008, 13.837], [-7.324, -0.774, 13.841], [-9.69, -0.246, 13.856], [-10.704, 7.02, 13.862], [-8.8, 4.261, 13.871], [-6.915, 1.5, 13.872], [-2.317, 0.498, 13.871], [-3.312, 7.743, 13.869], [-11.552, 2.492, 13.86], [-5.046, -1.252, 13.878], [-6.066, 6.011, 13.88], [-4.197, 3.26, 13.868], [-2.311, 0.5, 11.595], [-3.323, 7.757, 11.595], [-11.557, 2.502, 11.595], [-9.679, -0.25, 11.595], [-5.056, -1.251, 11.595], [-6.068, 6.005, 11.595], [-4.19, 3.253, 11.595], [-10.69, 7.006, 11.595], [-8.812, 4.254, 11.595], [-6.934, 1.501, 11.595], [-9.246, 2.002, 11.698], [-7.368, -0.751, 11.698], [-8.379, 6.506, 11.698], [-6.501, 3.753, 11.698], [-1.878, 2.752, 11.698], [-10.112, -2.502, 11.698], [-11.124, 4.754, 11.698], [-4.623, 1.001, 11.698], [-5.634, 8.257, 11.698], [-3.756, 5.505, 11.698], [-1.878, 2.752, 9.368], [-10.112, -2.502, 9.368], [-11.124, 4.754, 9.368], [-9.246, 2.002, 9.368], [-4.623, 1.001, 9.368], [-5.634, 8.257, 9.368], [-3.756, 5.505, 9.368], [-7.368, -0.751, 9.368], [-8.379, 6.506, 9.368], [-6.501, 3.753, 9.368], [-8.812, 4.254, 9.296], [-6.934, 1.501, 9.296], [-5.056, -1.251, 9.296], [-6.068, 6.005, 9.296], [-11.557, 2.502, 9.296], [-9.679, -0.25, 9.296], [-10.69, 7.006, 9.296], [-4.19, 3.253, 9.296], [-2.311, 0.5, 9.296], [-3.323, 7.757, 9.296], [-11.557, 2.502, 7.177], [-9.679, -0.25, 7.177], [-10.69, 7.006, 7.177], [-8.812, 4.254, 7.177], [-4.19, 3.253, 7.177], [-2.311, 0.5, 7.177], [-3.323, 7.757, 7.177], [-6.934, 1.501, 7.177], [-5.056, -1.251, 7.177], [-6.068, 6.005, 7.177], [-8.379, 6.506, 7.0], [-6.501, 3.753, 7.0], [-4.623, 1.001, 7.0], [-5.634, 8.257, 7.0], [-11.124, 4.754, 7.0], [-9.246, 2.002, 7.0], [-7.368, -0.751, 7.0], [-3.756, 5.505, 7.0], [-1.878, 2.752, 7.0], [-10.112, -2.502, 7.0]]}, "structure_after_dft": {"cell_A": [[-2.889, 10.009, 0.0], [-10.113, -2.502, 0.0], [0.0, 0.0, 30.72]], "symbols": ["Mo", "N", "Si", "N", "N", "Si", "N", "Mo", "N", "Si", "N", "N", "Si", "N", "Mo", "N", "Si", "N", "N", "Si", "N", "Mo", "N", "Si", "N", "N", "Si", "N", "Mo", "N", "Si", "N", "N", "Si", "N", "Mo", "N", "Si", "N", "N", "Si", "N", "Mo", "N", "Si", "N", "N", "Si", "N", "Mo", "N", "Si", "N", "N", "Si", "N", "Mo", "N", "Si", "N", "N", "Si", "N", "Mo", "N", "Si", "N", "N", "Si", "N", "Mo", "N", "Si", "N", "N", "Si", "N", "Mo", "N", "Si", "N", "N", "Si", "N", "Mo", "N", "Si", "N", "N", "Si", "N", "Mo", "N", "Si", "N", "N", "Si", "N", "Mo", "N", "Si", "N", "N", "Si", "N", "Zr", "Zr", "Zr", "Zr", "Zr", "Zr", "Zr", "Zr", "Zr", "Zr", "N", "N", "N", "N", "N", "N", "N", "N", "N", "N", "Zr", "Zr", "Zr", "Zr", "Zr", "Zr", "Zr", "Zr", "Zr", "Zr", "N", "N", "N", "N", "N", "N", "N", "N", "N", "N", "Zr", "Zr", "Zr", "Zr", "Zr", "Zr", "Zr", "Zr", "Zr", "Zr", "N", "N", "N", "N", "N", "N", "N", "N", "N", "N", "Zr", "Zr", "Zr", "Zr", "Zr", "Zr", "Zr", "Zr", "Zr", "Zr", "N", "N", "N", "N", "N", "N", "N", "N", "N", "N"], "positions_A": [[-9.081, 0.291, 20.269], [-9.073, 1.965, 21.502], [-9.079, 1.963, 23.235], [-7.632, 1.129, 23.725], [-9.087, 1.954, 19.037], [-9.084, 1.953, 17.333], [-7.657, 1.114, 16.794], [-10.527, 2.794, 20.269], [-10.523, 4.466, 21.503], [-10.525, 4.466, 23.235], [-9.078, 3.633, 23.727], [-10.527, 4.458, 19.035], [-10.521, 4.454, 17.329], [-9.093, 3.606, 16.803], [-11.972, 5.298, 20.263], [-11.973, 6.967, 21.501], [-11.971, 6.968, 23.234], [-10.524, 6.135, 23.728], [-11.967, 6.965, 19.027], [-11.962, 6.96, 17.316], [-10.53, 6.108, 16.796], [-6.187, 0.295, 20.235], [-6.188, 1.961, 21.477], [-6.191, 1.96, 23.214], [-4.747, 1.125, 23.708], [-6.184, 1.966, 18.973], [-6.201, 1.956, 17.25], [-4.742, 1.126, 16.681], [-7.632, 2.796, 20.243], [-7.629, 4.464, 21.483], [-7.635, 4.463, 23.219], [-6.19, 3.627, 23.71], [-7.633, 4.466, 18.987], [-7.652, 4.463, 17.269], [-6.204, 3.635, 16.688], [-9.077, 5.297, 20.253], [-9.071, 6.967, 21.49], [-9.079, 6.966, 23.225], [-7.633, 6.131, 23.714], [-9.084, 6.964, 19.007], [-9.098, 6.966, 17.296], [-7.661, 6.139, 16.718], [-10.523, 7.798, 20.263], [-10.515, 9.47, 21.497], [-10.523, 9.469, 23.231], [-9.077, 8.634, 23.72], [-10.532, 9.462, 19.027], [-10.537, 9.465, 17.322], [-9.109, 8.634, 16.76], [-3.305, 0.294, 20.235], [-3.307, 1.961, 21.479], [-3.304, 1.961, 23.214], [-1.862, 1.126, 23.718], [-3.31, 1.96, 18.99], [-3.296, 1.968, 17.274], [-1.846, 1.146, 16.778], [-4.749, 2.797, 20.234], [-4.75, 4.464, 21.475], [-4.748, 4.463, 23.212], [-3.306, 3.628, 23.714], [-4.753, 4.462, 18.98], [-4.741, 4.461, 17.262], [-3.284, 3.637, 16.764], [-6.192, 5.299, 20.231], [-6.193, 6.966, 21.472], [-6.192, 6.964, 23.21], [-4.75, 6.13, 23.71], [-6.192, 6.966, 18.968], [-6.188, 6.957, 17.247], [-4.724, 6.129, 16.732], [-7.634, 7.802, 20.23], [-7.636, 9.468, 21.473], [-7.636, 9.466, 23.211], [-6.194, 8.631, 23.708], [-7.631, 9.471, 18.965], [-7.638, 9.459, 17.241], [-6.172, 8.628, 16.697], [-0.416, 0.294, 20.255], [-0.42, 1.961, 21.497], [-0.415, 1.963, 23.231], [1.032, 1.131, 23.727], [-0.406, 1.965, 19.017], [-0.404, 1.964, 17.302], [1.034, 1.114, 16.784], [-1.861, 2.796, 20.247], [-1.866, 4.462, 21.492], [-1.86, 4.464, 23.227], [-0.415, 3.632, 23.726], [-1.851, 4.469, 19.009], [-1.849, 4.475, 17.292], [-0.407, 3.632, 16.775], [-3.306, 5.298, 20.241], [-3.311, 6.964, 21.487], [-3.305, 6.966, 23.222], [-1.86, 6.133, 23.723], [-3.3, 6.97, 19.003], [-3.295, 6.982, 17.286], [-1.85, 6.148, 16.773], [-4.75, 7.8, 20.237], [-4.754, 9.466, 21.482], [-4.749, 9.468, 23.218], [-3.306, 8.634, 23.721], [-4.751, 9.47, 18.997], [-4.741, 9.482, 17.281], [-3.294, 8.656, 16.778], [-5.658, 8.283, 13.765], [-3.78, 5.518, 13.749], [-1.886, 2.749, 13.745], [-0.002, -0.004, 13.747], [-8.346, 6.479, 13.759], [-6.481, 3.74, 13.775], [-4.626, 1.015, 13.777], [-11.131, 4.759, 13.746], [-9.249, 2.005, 13.741], [-7.348, -0.765, 13.742], [-9.684, -0.247, 13.811], [-10.696, 7.014, 13.811], [-8.807, 4.258, 13.813], [-6.92, 1.5, 13.818], [-2.319, 0.497, 13.812], [-3.321, 7.748, 13.813], [-11.555, 2.496, 13.812], [-5.048, -1.251, 13.819], [-6.071, 6.008, 13.818], [-4.201, 3.256, 13.815], [-2.311, 0.5, 11.529], [-3.323, 7.757, 11.529], [-11.557, 2.502, 11.529], [-9.679, -0.25, 11.529], [-5.056, -1.251, 11.529], [-6.068, 6.005, 11.529], [-4.19, 3.253, 11.529], [-10.69, 7.006, 11.529], [-8.812, 4.254, 11.529], [-6.934, 1.501, 11.529], [-9.246, 2.002, 11.633], [-7.368, -0.751, 11.633], [-8.379, 6.506, 11.633], [-6.501, 3.753, 11.633], [-1.878, 2.752, 11.633], [-10.112, -2.502, 11.633], [-11.124, 4.754, 11.633], [-4.623, 1.001, 11.633], [-5.634, 8.257, 11.633], [-3.756, 5.505, 11.633], [-1.878, 2.752, 9.335], [-10.112, -2.502, 9.335], [-11.124, 4.754, 9.335], [-9.246, 2.002, 9.335], [-4.623, 1.001, 9.335], [-5.634, 8.257, 9.335], [-3.756, 5.505, 9.335], [-7.368, -0.751, 9.335], [-8.379, 6.506, 9.335], [-6.501, 3.753, 9.335], [-8.812, 4.254, 9.235], [-6.934, 1.501, 9.235], [-5.056, -1.251, 9.235], [-6.068, 6.005, 9.235], [-11.557, 2.502, 9.235], [-9.679, -0.25, 9.235], [-10.69, 7.006, 9.235], [-4.19, 3.253, 9.235], [-2.311, 0.5, 9.235], [-3.323, 7.757, 9.235], [-11.557, 2.502, 7.132], [-9.679, -0.25, 7.132], [-10.69, 7.006, 7.132], [-8.812, 4.254, 7.132], [-4.19, 3.253, 7.132], [-2.311, 0.5, 7.132], [-3.323, 7.757, 7.132], [-6.934, 1.501, 7.132], [-5.056, -1.251, 7.132], [-6.068, 6.005, 7.132], [-8.379, 6.506, 6.995], [-6.501, 3.753, 6.995], [-4.623, 1.001, 6.995], [-5.634, 8.257, 6.995], [-11.124, 4.754, 6.995], [-9.246, 2.002, 6.995], [-7.368, -0.751, 6.995], [-3.756, 5.505, 6.995], [-1.878, 2.752, 6.995], [-10.112, -2.502, 6.995]]}}, {"contact_thickness": "5 planes", "contact_strains": [0.0373, -0.0019], "area_A2": 108.44, "weight": 0.5, "values": {"electron_barrier_eV": -0.094, "hole_barrier_eV": 2.471, "work_function_of_slab_underside_eV": 2.281, "vacuum_level_change_on_adding_sheet_eV": 1.069, "rigid_work_of_separation_J_per_m2": 0.673, "spacing_between_outer_planes_A": 2.973}, "largest_force_eV_per_A": 0.031, "structure_from_learned_potential": {"cell_A": [[-2.889, 10.009, 0.0], [-10.113, -2.502, 0.0], [0.0, 0.0, 33.016]], "symbols": ["Mo", "N", "Si", "N", "N", "Si", "N", "Mo", "N", "Si", "N", "N", "Si", "N", "Mo", "N", "Si", "N", "N", "Si", "N", "Mo", "N", "Si", "N", "N", "Si", "N", "Mo", "N", "Si", "N", "N", "Si", "N", "Mo", "N", "Si", "N", "N", "Si", "N", "Mo", "N", "Si", "N", "N", "Si", "N", "Mo", "N", "Si", "N", "N", "Si", "N", "Mo", "N", "Si", "N", "N", "Si", "N", "Mo", "N", "Si", "N", "N", "Si", "N", "Mo", "N", "Si", "N", "N", "Si", "N", "Mo", "N", "Si", "N", "N", "Si", "N", "Mo", "N", "Si", "N", "N", "Si", "N", "Mo", "N", "Si", "N", "N", "Si", "N", "Mo", "N", "Si", "N", "N", "Si", "N", "Zr", "Zr", "Zr", "Zr", "Zr", "Zr", "Zr", "Zr", "Zr", "Zr", "N", "N", "N", "N", "N", "N", "N", "N", "N", "N", "Zr", "Zr", "Zr", "Zr", "Zr", "Zr", "Zr", "Zr", "Zr", "Zr", "N", "N", "N", "N", "N", "N", "N", "N", "N", "N", "Zr", "Zr", "Zr", "Zr", "Zr", "Zr", "Zr", "Zr", "Zr", "Zr", "N", "N", "N", "N", "N", "N", "N", "N", "N", "N", "Zr", "Zr", "Zr", "Zr", "Zr", "Zr", "Zr", "Zr", "Zr", "Zr", "N", "N", "N", "N", "N", "N", "N", "N", "N", "N", "Zr", "Zr", "Zr", "Zr", "Zr", "Zr", "Zr", "Zr", "Zr", "Zr", "N", "N", "N", "N", "N", "N", "N", "N", "N", "N"], "positions_A": [[-17.306, 5.071, 22.485], [-17.31, 6.737, 23.746], [-17.316, 6.734, 25.487], [-15.872, 5.898, 25.986], [-17.299, 6.747, 21.179], [-17.325, 6.729, 19.47], [-15.858, 5.898, 18.853], [-18.75, 7.572, 22.497], [-18.751, 9.241, 23.754], [-18.759, 9.237, 25.493], [-17.314, 8.401, 25.989], [-18.749, 9.249, 21.204], [-18.779, 9.239, 19.5], [-17.334, 8.413, 18.862], [-20.197, 10.072, 22.512], [-20.193, 11.743, 23.765], [-20.203, 11.741, 25.502], [-18.756, 10.905, 25.995], [-20.206, 11.742, 21.239], [-20.226, 11.742, 19.547], [-18.8, 10.92, 18.908], [-14.433, 5.067, 22.485], [-14.437, 6.735, 23.748], [-14.431, 6.734, 25.485], [-12.989, 5.9, 26.0], [-14.448, 6.734, 21.214], [-14.419, 6.746, 19.518], [-12.96, 5.935, 19.012], [-15.877, 7.57, 22.484], [-15.878, 9.238, 23.742], [-15.874, 9.236, 25.48], [-14.433, 8.402, 25.994], [-15.887, 9.231, 21.196], [-15.861, 9.232, 19.497], [-14.393, 8.416, 18.982], [-17.316, 10.074, 22.478], [-17.318, 11.74, 23.738], [-17.318, 11.738, 25.478], [-15.876, 10.903, 25.988], [-17.318, 11.737, 21.174], [-17.306, 11.725, 19.468], [-15.827, 10.898, 18.937], [-18.755, 12.578, 22.478], [-18.758, 14.242, 23.74], [-18.762, 14.24, 25.481], [-17.319, 13.404, 25.985], [-18.747, 14.247, 21.168], [-18.758, 14.228, 19.457], [-17.279, 13.395, 18.878], [-11.541, 5.069, 22.516], [-11.546, 6.736, 23.778], [-11.541, 6.738, 25.512], [-10.093, 5.907, 26.016], [-11.522, 6.744, 21.256], [-11.52, 6.742, 19.558], [-10.085, 5.882, 19.018], [-12.986, 7.572, 22.503], [-12.994, 9.238, 23.77], [-12.987, 9.239, 25.505], [-11.54, 8.408, 26.014], [-12.97, 9.252, 21.239], [-12.967, 9.257, 19.538], [-11.524, 8.409, 19.005], [-14.431, 10.074, 22.493], [-14.439, 11.74, 23.761], [-14.432, 11.741, 25.497], [-12.987, 10.909, 26.009], [-14.425, 11.753, 21.23], [-14.413, 11.766, 19.53], [-12.967, 10.936, 19.0], [-15.877, 12.574, 22.487], [-15.883, 14.242, 23.753], [-15.876, 14.242, 25.49], [-14.432, 13.409, 26.004], [-15.884, 14.246, 21.223], [-15.862, 14.264, 19.526], [-14.41, 13.45, 19.006], [-8.644, 5.064, 22.529], [-8.637, 6.738, 23.777], [-8.646, 6.737, 25.512], [-7.198, 5.902, 26.003], [-8.66, 6.728, 21.274], [-8.662, 6.731, 19.591], [-7.248, 5.904, 18.981], [-10.092, 7.565, 22.541], [-10.086, 9.241, 23.784], [-10.091, 9.241, 25.517], [-8.643, 8.407, 26.011], [-10.104, 9.225, 21.292], [-10.096, 9.225, 19.611], [-8.682, 8.384, 19.034], [-11.54, 10.069, 22.539], [-11.535, 11.743, 23.785], [-11.537, 11.744, 25.518], [-10.089, 10.911, 26.015], [-11.542, 11.731, 21.288], [-11.53, 11.726, 19.604], [-10.112, 10.87, 19.057], [-12.985, 12.574, 22.529], [-12.985, 14.244, 23.783], [-12.984, 14.246, 25.516], [-11.535, 13.414, 26.016], [-12.975, 14.242, 21.273], [-12.968, 14.236, 19.582], [-11.542, 13.372, 19.044], [-5.649, 8.28, 16.157], [-3.812, 5.554, 16.152], [-1.923, 2.778, 16.137], [-0.012, -0.007, 16.132], [-8.331, 6.481, 16.13], [-6.422, 3.704, 16.148], [-4.58, 0.978, 16.157], [-11.125, 4.743, 16.128], [-9.26, 2.008, 16.126], [-7.364, -0.744, 16.125], [-9.675, -0.26, 16.157], [-10.702, 7.01, 16.153], [-8.825, 4.267, 16.16], [-6.921, 1.507, 16.171], [-2.319, 0.509, 16.166], [-3.328, 7.755, 16.171], [-11.548, 2.489, 16.167], [-5.037, -1.254, 16.171], [-6.058, 6.004, 16.178], [-4.188, 3.259, 16.179], [-2.311, 0.5, 13.902], [-3.323, 7.757, 13.902], [-11.557, 2.502, 13.902], [-9.679, -0.25, 13.902], [-5.056, -1.251, 13.902], [-6.068, 6.005, 13.902], [-4.19, 3.253, 13.902], [-10.69, 7.006, 13.902], [-8.812, 4.254, 13.902], [-6.934, 1.501, 13.902], [-9.246, 2.002, 13.961], [-7.368, -0.751, 13.961], [-8.379, 6.506, 13.961], [-6.501, 3.753, 13.961], [-1.878, 2.752, 13.961], [-10.112, -2.502, 13.961], [-11.124, 4.754, 13.961], [-4.623, 1.001, 13.961], [-5.634, 8.257, 13.961], [-3.756, 5.505, 13.961], [-1.878, 2.752, 11.628], [-10.112, -2.502, 11.628], [-11.124, 4.754, 11.628], [-9.246, 2.002, 11.628], [-4.623, 1.001, 11.628], [-5.634, 8.257, 11.628], [-3.756, 5.505, 11.628], [-7.368, -0.751, 11.628], [-8.379, 6.506, 11.628], [-6.501, 3.753, 11.628], [-8.812, 4.254, 11.627], [-6.934, 1.501, 11.627], [-5.056, -1.251, 11.627], [-6.068, 6.005, 11.627], [-11.557, 2.502, 11.627], [-9.679, -0.25, 11.627], [-10.69, 7.006, 11.627], [-4.19, 3.253, 11.627], [-2.311, 0.5, 11.627], [-3.323, 7.757, 11.627], [-11.557, 2.502, 9.363], [-9.679, -0.25, 9.363], [-10.69, 7.006, 9.363], [-8.812, 4.254, 9.363], [-4.19, 3.253, 9.363], [-2.311, 0.5, 9.363], [-3.323, 7.757, 9.363], [-6.934, 1.501, 9.363], [-5.056, -1.251, 9.363], [-6.068, 6.005, 9.363], [-8.379, 6.506, 9.326], [-6.501, 3.753, 9.326], [-4.623, 1.001, 9.326], [-5.634, 8.257, 9.326], [-11.124, 4.754, 9.326], [-9.246, 2.002, 9.326], [-7.368, -0.751, 9.326], [-3.756, 5.505, 9.326], [-1.878, 2.752, 9.326], [-10.112, -2.502, 9.326], [-11.124, 4.754, 7.183], [-9.246, 2.002, 7.183], [-7.368, -0.751, 7.183], [-8.379, 6.506, 7.183], [-3.756, 5.505, 7.183], [-1.878, 2.752, 7.183], [-10.112, -2.502, 7.183], [-6.501, 3.753, 7.183], [-4.623, 1.001, 7.183], [-5.634, 8.257, 7.183], [-5.056, -1.251, 7.0], [-6.068, 6.005, 7.0], [-4.19, 3.253, 7.0], [-2.311, 0.5, 7.0], [-10.69, 7.006, 7.0], [-8.812, 4.254, 7.0], [-6.934, 1.501, 7.0], [-3.323, 7.757, 7.0], [-1.445, 5.004, 7.0], [-9.679, -0.25, 7.0]]}, "structure_after_dft": {"cell_A": [[-2.889, 10.009, 0.0], [-10.113, -2.502, 0.0], [0.0, 0.0, 33.016]], "symbols": ["Mo", "N", "Si", "N", "N", "Si", "N", "Mo", "N", "Si", "N", "N", "Si", "N", "Mo", "N", "Si", "N", "N", "Si", "N", "Mo", "N", "Si", "N", "N", "Si", "N", "Mo", "N", "Si", "N", "N", "Si", "N", "Mo", "N", "Si", "N", "N", "Si", "N", "Mo", "N", "Si", "N", "N", "Si", "N", "Mo", "N", "Si", "N", "N", "Si", "N", "Mo", "N", "Si", "N", "N", "Si", "N", "Mo", "N", "Si", "N", "N", "Si", "N", "Mo", "N", "Si", "N", "N", "Si", "N", "Mo", "N", "Si", "N", "N", "Si", "N", "Mo", "N", "Si", "N", "N", "Si", "N", "Mo", "N", "Si", "N", "N", "Si", "N", "Mo", "N", "Si", "N", "N", "Si", "N", "Zr", "Zr", "Zr", "Zr", "Zr", "Zr", "Zr", "Zr", "Zr", "Zr", "N", "N", "N", "N", "N", "N", "N", "N", "N", "N", "Zr", "Zr", "Zr", "Zr", "Zr", "Zr", "Zr", "Zr", "Zr", "Zr", "N", "N", "N", "N", "N", "N", "N", "N", "N", "N", "Zr", "Zr", "Zr", "Zr", "Zr", "Zr", "Zr", "Zr", "Zr", "Zr", "N", "N", "N", "N", "N", "N", "N", "N", "N", "N", "Zr", "Zr", "Zr", "Zr", "Zr", "Zr", "Zr", "Zr", "Zr", "Zr", "N", "N", "N", "N", "N", "N", "N", "N", "N", "N", "Zr", "Zr", "Zr", "Zr", "Zr", "Zr", "Zr", "Zr", "Zr", "Zr", "N", "N", "N", "N", "N", "N", "N", "N", "N", "N"], "positions_A": [[-17.325, 5.056, 22.542], [-17.326, 6.722, 23.784], [-17.328, 6.721, 25.522], [-15.885, 5.886, 26.016], [-17.322, 6.727, 21.279], [-17.339, 6.717, 19.553], [-15.878, 5.887, 18.989], [-18.769, 7.557, 22.55], [-18.767, 9.225, 23.79], [-18.772, 9.224, 25.527], [-17.328, 8.388, 26.018], [-18.77, 9.227, 21.293], [-18.79, 9.223, 19.572], [-17.341, 8.396, 18.996], [-20.215, 10.058, 22.56], [-20.208, 11.728, 23.797], [-20.216, 11.727, 25.533], [-18.771, 10.891, 26.022], [-20.221, 11.725, 21.314], [-20.236, 11.727, 19.601], [-18.799, 10.9, 19.026], [-14.442, 5.054, 22.542], [-14.444, 6.722, 23.787], [-14.442, 6.722, 25.523], [-12.999, 5.887, 26.026], [-14.447, 6.721, 21.298], [-14.434, 6.728, 19.581], [-12.984, 5.906, 19.09], [-15.886, 7.558, 22.541], [-15.888, 9.225, 23.783], [-15.886, 9.224, 25.52], [-14.444, 8.389, 26.022], [-15.891, 9.222, 21.288], [-15.879, 9.222, 19.568], [-14.422, 8.397, 19.077], [-17.329, 10.06, 22.538], [-17.331, 11.727, 23.78], [-17.33, 11.726, 25.518], [-15.888, 10.891, 26.018], [-17.33, 11.726, 21.276], [-17.325, 11.718, 19.553], [-15.861, 10.889, 19.043], [-18.772, 12.563, 22.537], [-18.773, 14.229, 23.781], [-18.774, 14.228, 25.518], [-17.331, 13.392, 26.016], [-18.768, 14.232, 21.272], [-18.776, 14.22, 19.546], [-17.309, 13.388, 19.007], [-11.553, 5.054, 22.563], [-11.558, 6.722, 23.805], [-11.552, 6.724, 25.539], [-10.106, 5.892, 26.035], [-11.544, 6.726, 21.326], [-11.542, 6.724, 19.608], [-10.104, 5.874, 19.096], [-12.998, 7.557, 22.555], [-13.004, 9.223, 23.8], [-12.998, 9.225, 25.535], [-11.552, 8.393, 26.034], [-12.989, 9.23, 21.317], [-12.987, 9.235, 19.597], [-11.544, 8.392, 19.086], [-14.443, 10.059, 22.548], [-14.448, 11.725, 23.795], [-14.442, 11.727, 25.53], [-12.998, 10.894, 26.031], [-14.438, 11.731, 21.31], [-14.432, 11.742, 19.591], [-12.988, 10.908, 19.084], [-15.888, 12.56, 22.544], [-15.891, 14.227, 23.791], [-15.887, 14.229, 25.526], [-14.443, 13.395, 26.029], [-15.888, 14.23, 21.305], [-15.878, 14.242, 19.587], [-14.432, 13.416, 19.088], [-8.659, 5.052, 22.57], [-8.65, 6.725, 23.805], [-8.659, 6.724, 25.538], [-7.213, 5.888, 26.028], [-8.668, 6.717, 21.335], [-8.673, 6.719, 19.628], [-7.245, 5.889, 19.07], [-10.106, 7.554, 22.577], [-10.098, 9.228, 23.809], [-10.104, 9.226, 25.542], [-8.657, 8.392, 26.032], [-10.112, 9.218, 21.344], [-10.11, 9.216, 19.64], [-8.683, 8.378, 19.103], [-11.552, 10.058, 22.577], [-11.548, 11.73, 23.81], [-11.55, 11.729, 25.543], [-10.103, 10.896, 26.035], [-11.552, 11.721, 21.343], [-11.547, 11.716, 19.635], [-10.118, 10.869, 19.112], [-12.997, 12.56, 22.571], [-12.998, 14.23, 23.809], [-12.996, 14.231, 25.542], [-11.549, 13.398, 26.036], [-12.992, 14.227, 21.336], [-12.988, 14.222, 19.622], [-11.555, 13.371, 19.107], [-5.641, 8.272, 16.072], [-3.786, 5.533, 16.06], [-1.903, 2.768, 16.042], [-0.005, -0.001, 16.038], [-8.356, 6.489, 16.036], [-6.462, 3.725, 16.055], [-4.601, 0.987, 16.071], [-11.126, 4.752, 16.04], [-9.254, 2.006, 16.039], [-7.372, -0.75, 16.035], [-9.677, -0.255, 16.133], [-10.695, 7.009, 16.132], [-8.818, 4.26, 16.131], [-6.929, 1.504, 16.133], [-2.322, 0.504, 16.134], [-3.33, 7.755, 16.133], [-11.554, 2.495, 16.133], [-5.043, -1.253, 16.138], [-6.06, 6.005, 16.14], [-4.193, 3.256, 16.139], [-2.311, 0.5, 13.857], [-3.323, 7.757, 13.857], [-11.557, 2.502, 13.857], [-9.679, -0.25, 13.857], [-5.056, -1.251, 13.857], [-6.068, 6.005, 13.857], [-4.19, 3.253, 13.857], [-10.69, 7.006, 13.857], [-8.812, 4.254, 13.857], [-6.934, 1.501, 13.857], [-9.246, 2.002, 13.872], [-7.368, -0.751, 13.872], [-8.379, 6.506, 13.872], [-6.501, 3.753, 13.872], [-1.878, 2.752, 13.872], [-10.112, -2.502, 13.872], [-11.124, 4.754, 13.872], [-4.623, 1.001, 13.872], [-5.634, 8.257, 13.872], [-3.756, 5.505, 13.872], [-1.878, 2.752, 11.58], [-10.112, -2.502, 11.58], [-11.124, 4.754, 11.58], [-9.246, 2.002, 11.58], [-4.623, 1.001, 11.58], [-5.634, 8.257, 11.58], [-3.756, 5.505, 11.58], [-7.368, -0.751, 11.58], [-8.379, 6.506, 11.58], [-6.501, 3.753, 11.58], [-8.812, 4.254, 11.584], [-6.934, 1.501, 11.584], [-5.056, -1.251, 11.584], [-6.068, 6.005, 11.584], [-11.557, 2.502, 11.584], [-9.679, -0.25, 11.584], [-10.69, 7.006, 11.584], [-4.19, 3.253, 11.584], [-2.311, 0.5, 11.584], [-3.323, 7.757, 11.584], [-11.557, 2.502, 9.315], [-9.679, -0.25, 9.315], [-10.69, 7.006, 9.315], [-8.812, 4.254, 9.315], [-4.19, 3.253, 9.315], [-2.311, 0.5, 9.315], [-3.323, 7.757, 9.315], [-6.934, 1.501, 9.315], [-5.056, -1.251, 9.315], [-6.068, 6.005, 9.315], [-8.379, 6.506, 9.303], [-6.501, 3.753, 9.303], [-4.623, 1.001, 9.303], [-5.634, 8.257, 9.303], [-11.124, 4.754, 9.303], [-9.246, 2.002, 9.303], [-7.368, -0.751, 9.303], [-3.756, 5.505, 9.303], [-1.878, 2.752, 9.303], [-10.112, -2.502, 9.303], [-11.124, 4.754, 7.148], [-9.246, 2.002, 7.148], [-7.368, -0.751, 7.148], [-8.379, 6.506, 7.148], [-3.756, 5.505, 7.148], [-1.878, 2.752, 7.148], [-10.112, -2.502, 7.148], [-6.501, 3.753, 7.148], [-4.623, 1.001, 7.148], [-5.634, 8.257, 7.148], [-5.056, -1.251, 6.986], [-6.068, 6.005, 6.986], [-4.19, 3.253, 6.986], [-2.311, 0.5, 6.986], [-10.69, 7.006, 6.986], [-8.812, 4.254, 6.986], [-6.934, 1.501, 6.986], [-3.323, 7.757, 6.986], [-1.445, 5.004, 6.986], [-9.679, -0.25, 6.986]]}}], "notes_on_the_results": {"notes": ["in the slab's own method the sheet's conduction edge lies at −0.17 eV from the Fermi level, so with 0.1 eV of smearing electrons enter that band and hold the Fermi level there; the electron barrier uses HSE06's edge with its spin–orbit shift, which lies at +0.07 eV from that one"]}, "run_times": ["starting structure from the learned potential PET-MAD, 2 runs (185 to 205 atoms): 222 to 228 s each on 16 vCPUs (AMD EPYC).", "r²SCAN+rVV10 relaxation in our DFT code, 2 runs (185 to 205 atoms): 976 to 1,686 s each on 60 vCPUs (AMD EPYC).", "r²SCAN+rVV10 single point in our DFT code, 2 runs (185 to 205 atoms): 258 to 331 s each on 60 vCPUs (AMD EPYC).", "r²SCAN+rVV10 single points on the whole and its two parts in our DFT code, 2 runs (185 to 205 atoms): 210 to 621 s each on 60 vCPUs (AMD EPYC, Intel Xeon)."]}